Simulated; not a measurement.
{"material": "Ta₂AlC on GaN(000-1)", "family": "contacts to nitride semiconductors", "design": {"semiconductor": "GaN", "face": "(000-1)", "contact": "Ta2AlC"}, "name": "Ta₂AlC on GaN(000-1)", "semiconductor": "GaN", "semiconductor_face": "(000-1)", "contact": "Ta2AlC", "contact_structure": "MAX phase", "contact_space_group": "P6_3/mmc", "spin": "none, so any magnetic order is left out", "terminating_element": null, "segregated_element": null, "method": "Periodic cells of alternating semiconductor and contact, each with two interfaces and its own orientation of the contact, which takes the strain. The learned potential PET-MAD chose each cell's endings and arrangement. Our DFT code then relaxed all but the semiconductor's middle in r²SCAN (PAW, 480 eV). A barrier joins r²SCAN's Fermi level to the bulk's HSE06 band edges through the electrostatic potential in that middle, with spin–orbit coupling in the valence edge. It is the named face's, and the interface energy is the mean of that face's and the opposite one's. The interface energy is against the bulk semiconductor and the strained contact, whose strain energy is the learned potential's, at the chemical potentials given, which are in the middle of any range that is left free, and against the pure element for any added atoms. That with no reservoir has each cell at the potentials that favour it least, of those that the two crystals allow. A relaxation has settled once its forces are under 0.12 eV/Å and the next step promises under 0.03 eV, or once they are under 0.35 eV/Å and two steps have gained under 0.03 eV.", "check_against_measurements": {"summary": "This method failed its comparison with measurements on such contacts. Against published electron barriers of 13 contacts on GaN and AlN, it was 1.16 eV off (root mean square), though studies of n-type and p-type layers differ by more than that among themselves. Within one study, the difference between two contacts was 1.00 eV off, which is worse than the 0.42 eV of predicting none. AlGaN₂, BN, most compounds and interface energies are unchecked. That comparison came before the search was made to favour stoichiometric faces, and a rerun of most of its cases was still worse than predicting none. The calculated gaps of GaN and AlN are 3.15 and 5.61 eV, against a measured 3.43 (Liu et al., MRS Proceedings) and 6.02 (Physical Review B 82, 075208, 2010). So these values are this method's, and aren't known to be a real contact's.", "properties": {}}, "notes": ["on this polar face the barrier is rough, as the potential's slope in the semiconductor's middle is followed in a straight line to the face", "every interface is clean and at 0 K; the search lets the outer 3 to 4 Å of each crystal mix, which for a reactive metal can take up most or all of the contact, as that may be only 11 Å thick", "the search is short and can miss the lowest arrangement, and the barriers have no image lowering or band bending", "the k-mesh is shifted to leave out the zone's centre, so states at a band's very edge aren't sampled; a negative barrier means that the Fermi level lies in the band, and its size is rough", "VASP supplied the band edges' small steps from the k-mesh to the true extrema, and the spin–orbit shift", "in choosing the cells, any more or less N than a stoichiometric face has was priced at whichever end of the semiconductor's range of chemical potentials favours it least", "the search could add or remove outer atoms, so the element that meets the contact needn't be the one that usually ends this face"], "caution": "Some of these results are doubtful; see the notes after them.", "electron_barrier_eV": 0.85, "hole_barrier_eV": 2.31, "hse06_band_gap_eV": 3.15, "interface_energy_J_per_m2": -0.94, "interface_energy_with_no_reservoir_J_per_m2": 0.41, "values_are": "means over the cells", "cells_without_a_result": 0, "barrier_standard_error_eV": 0.27, "barrier_standard_error_is": "from the 0.27 eV by which such a contact's cells usually scatter", "chemical_potentials_against_the_elements_eV": {"Ga": -0.65, "N": -0.65, "Ta": -0.41, "Al": -0.83, "C": -0.83}, "cells": [{"contact_face": "(0001)", "contact_strains_percent": [3.6, 3.6], "area_angstrom2": 26.4, "formula": "C9Al6Ga24N27Ta18", "electron_barrier_eV": 0.85, "hole_barrier_eV": 2.31, "interface_energy_J_per_m2": -0.94, "rough_electron_barrier_at_the_opposite_face_eV": 1.25, "k_mesh": [6, 6, 1], "largest_force_eV_per_angstrom": 0.062, "relaxation_settled": true, "thickest_mixed_layer_angstrom": 0.0, "contact_atoms": 33, "contact_atoms_over_3.6_angstrom_from_the_semiconductors": 21, "structure_from_the_learned_potential": {"lattice_angstrom": [[4.783, 2.761, 0.0], [-4.783, 2.761, 0.0], [3.185, 0.006, 39.851]], "species": ["Ta", "Ta", "Ta", "C", "C", "C", "Ta", "Ta", "Ta", "N", "N", "N", "Ga", "Ga", "Ga", "N", "N", "N", "Ga", "Ga", "Ga", "N", "N", "N", "Ga", "Ga", "Ga", "N", "N", "N", "Ga", "Ga", "Ga", "N", "N", "N", "Ga", "Ga", "Ga", "N", "N", "N", "Ga", "Ga", "Ga", "N", "N", "N", "Ga", "Ga", "Ga", "N", "N", "N", "Ga", "Ga", "Ga", "N", "N", "N", "Ta", "Ta", "Ta", "C", "C", "C", "Ta", "Ta", "Ta", "Al", "Al", "Al", "Ta", "Ta", "Ta", "C", "C", "C", "Ta", "Ta", "Ta", "Al", "Al", "Al"], "cartesian_positions_angstrom": [[1.594, 0.92, -13.544], [0.0, 3.681, -13.544], [3.188, 3.68, -13.544], [0.002, 1.838, -12.396], [3.19, 1.838, -12.396], [1.596, 4.6, -12.396], [-1.591, 2.758, -11.12], [1.597, 2.758, -11.119], [4.786, 2.758, -11.119], [3.191, 3.676, -10.022], [-3.186, 3.676, -10.022], [0.003, 3.676, -10.022], [-1.594, 0.917, -8.085], [0.0, 3.678, -8.085], [1.595, 0.917, -8.085], [1.594, 2.758, -7.464], [0.0, -0.004, -7.464], [-1.594, 2.758, -7.464], [-1.593, 2.76, -5.505], [0.001, -0.0, -5.505], [1.595, 2.76, -5.505], [-3.188, 3.68, -4.877], [3.188, 3.68, -4.877], [0.0, 3.681, -4.877], [-3.188, 3.682, -2.917], [3.188, 3.682, -2.917], [0.0, 3.682, -2.917], [-1.594, 2.761, -2.277], [0.0, 0.0, -2.277], [1.594, 2.761, -2.277], [-1.594, 2.761, -0.32], [0.0, 0.0, -0.32], [1.594, 2.761, -0.32], [-3.188, 3.682, 0.32], [3.188, 3.682, 0.32], [0.0, 3.682, 0.32], [-3.188, 3.682, 2.277], [3.188, 3.682, 2.277], [0.0, 3.682, 2.277], [-1.594, 2.761, 2.917], [0.0, 0.0, 2.917], [1.594, 2.761, 2.917], [-1.593, 2.764, 4.86], [0.001, 0.003, 4.86], [1.595, 2.764, 4.86], [-3.188, 3.684, 5.512], [3.189, 3.684, 5.512], [0.0, 3.684, 5.512], [1.595, 0.924, 7.45], [3.189, 3.686, 7.45], [0.001, 3.686, 7.45], [-1.594, 2.765, 8.107], [-0.0, 5.526, 8.107], [1.594, 2.765, 8.107], [-1.592, 2.766, 10.042], [0.002, 0.005, 10.042], [1.597, 2.766, 10.042], [0.002, 3.687, 10.694], [-1.593, 0.925, 10.694], [-3.187, 3.686, 10.694], [-1.591, 0.927, 12.77], [0.003, 3.689, 12.77], [1.597, 0.927, 12.77], [-3.186, 1.848, 13.948], [0.002, 1.848, 13.948], [3.19, 1.848, 13.948], [-1.592, 2.769, 15.172], [1.596, 2.769, 15.172], [0.002, 0.008, 15.172], [1.589, 0.928, 17.364], [-1.6, 0.928, 17.364], [-0.005, 3.689, 17.364], [-1.597, 2.77, 19.545], [-0.003, 0.009, 19.545], [1.591, 2.77, 19.545], [3.188, 1.848, 20.741], [-0.001, 1.848, 20.741], [-3.189, 1.848, 20.741], [1.592, 0.928, 21.941], [-1.596, 0.928, 21.941], [-0.002, 3.689, 21.941], [-1.599, 2.766, 24.133], [-0.004, 0.005, 24.133], [1.59, 2.766, 24.133]]}, "structure_relaxed_in_r2scan": {"lattice_angstrom": [[4.783, 2.761, 0.0], [-4.783, 2.761, 0.0], [3.187, 0.01, 39.893]], "species": ["Ta", "Ta", "Ta", "C", "C", "C", "Ta", "Ta", "Ta", "N", "N", "N", "Ga", "Ga", "Ga", "N", "N", "N", "Ga", "Ga", "Ga", "N", "N", "N", "Ga", "Ga", "Ga", "N", "N", "N", "Ga", "Ga", "Ga", "N", "N", "N", "Ga", "Ga", "Ga", "N", "N", "N", "Ga", "Ga", "Ga", "N", "N", "N", "Ga", "Ga", "Ga", "N", "N", "N", "Ga", "Ga", "Ga", "N", "N", "N", "Ta", "Ta", "Ta", "C", "C", "C", "Ta", "Ta", "Ta", "Al", "Al", "Al", "Ta", "Ta", "Ta", "C", "C", "C", "Ta", "Ta", "Ta", "Al", "Al", "Al"], "cartesian_positions_angstrom": [[1.595, 0.916, -13.575], [0.0, 3.677, -13.575], [3.189, 3.677, -13.575], [0.0, 1.841, -12.386], [3.189, 1.841, -12.386], [1.595, 4.603, -12.386], [-1.594, 2.774, -11.135], [1.595, 2.774, -11.135], [4.783, 2.774, -11.135], [3.189, 3.681, -10.027], [-3.188, 3.681, -10.027], [0.0, 3.681, -10.027], [-1.594, 0.92, -8.097], [0.0, 3.681, -8.097], [1.594, 0.92, -8.097], [1.594, 2.76, -7.456], [0.0, -0.001, -7.456], [-1.594, 2.76, -7.456], [-1.594, 2.761, -5.508], [0.0, -0.0, -5.508], [1.594, 2.761, -5.508], [-3.188, 3.681, -4.866], [3.189, 3.681, -4.866], [0.0, 3.681, -4.866], [-3.188, 3.682, -2.917], [3.188, 3.682, -2.917], [0.0, 3.682, -2.917], [-1.594, 2.761, -2.277], [0.0, 0.0, -2.277], [1.594, 2.761, -2.277], [-1.594, 2.761, -0.32], [0.0, 0.0, -0.32], [1.594, 2.761, -0.32], [-3.188, 3.682, 0.32], [3.188, 3.682, 0.32], [0.0, 3.682, 0.32], [-3.188, 3.682, 2.277], [3.188, 3.682, 2.277], [0.0, 3.682, 2.277], [-1.594, 2.761, 2.917], [0.0, 0.0, 2.917], [1.594, 2.761, 2.917], [-1.594, 2.763, 4.869], [-0.0, 0.002, 4.869], [1.594, 2.762, 4.869], [-3.188, 3.683, 5.506], [3.188, 3.683, 5.506], [0.0, 3.683, 5.506], [1.594, 0.924, 7.459], [3.188, 3.684, 7.459], [-0.0, 3.684, 7.459], [-1.595, 2.764, 8.095], [0.0, 5.525, 8.095], [1.594, 2.764, 8.095], [-1.594, 2.765, 10.055], [-0.0, 0.004, 10.055], [1.594, 2.765, 10.055], [-0.0, 3.686, 10.676], [-1.594, 0.924, 10.676], [-3.189, 3.686, 10.676], [-1.595, 0.926, 12.778], [-0.0, 3.687, 12.778], [1.594, 0.926, 12.778], [-3.189, 1.849, 13.95], [-0.0, 1.849, 13.95], [3.188, 1.849, 13.95], [-1.595, 2.768, 15.18], [1.594, 2.768, 15.18], [-0.0, 0.007, 15.18], [1.594, 0.925, 17.373], [-1.595, 0.925, 17.373], [-0.001, 3.686, 17.373], [-1.595, 2.763, 19.546], [-0.001, 0.002, 19.546], [1.594, 2.763, 19.546], [3.188, 1.847, 20.748], [-0.001, 1.847, 20.748], [-3.189, 1.847, 20.748], [1.594, 0.929, 21.951], [-1.595, 0.929, 21.951], [-0.001, 3.69, 21.951], [-1.595, 2.767, 24.125], [-0.001, 0.006, 24.125], [1.593, 2.767, 24.125]]}}], "notes_on_the_results": {"notes": ["in cell 1 the two interfaces together hold much more N than the semiconductor's formula gives, as the search could add and remove atoms; a real contact with less N to draw on could have another barrier", "a negative interface energy may mean that the two crystals gain by reacting, or may come from where a free chemical potential was put in its range. The barrier is that of the arrangements found, and another search could give a different one", "the search could add or remove atoms at the chemical potentials given, as if from a reservoir, and the interface energy includes what that gained; had the two crystals been their only source, with pure elements left over, the same cells would give 0.41 J/m², or less if those elements reacted in turn"]}, "run_times": ["structure search with the learned potential PET-MAD, 2 runs (84 to 192 atoms): 382 to 1,156 s each on 16 vCPUs (AMD EPYC, Intel Xeon).", "r²SCAN relaxation in our DFT code (84 atoms): 198 s on 16 vCPUs (AMD EPYC).", "r²SCAN single point in our DFT code (84 atoms): 303 s on 16 vCPUs (AMD EPYC)."]}